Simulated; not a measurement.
{"formula": "Sr2MnSi2O7", "space_group": "P-42_1m", "property": "phonon spectrum", "method": {"name": "harmonic phonons by finite displacements in r²SCAN+U", "program": "The DFT code for the forces and phonopy 4.13 for the interpolation, with our own scripts for the force constants and sums", "known_error": "In our tests of r²SCAN on magnetic insulators, mostly with a U, the highest optical frequency at Γ, without any longitudinal shift, was typically 1% from the measured one and at worst 35% (17 crystals), and the entropy, which lacks the spins' part, up to 22% too low (4)."}, "notes": ["The force constants are from frozen waves at 7 distinct wavevectors, on a superlattice that is at least 19 Å across.", "The LO–TO splitting is from Born charges and ε∞ found by perturbation theory with PBEsol+U, on the crystal as relaxed in PBEsol+U, with a U of 3.9 eV on Mn, so the longitudinal modes and the highest frequency are less sure than the rest.", "The optical frequencies at Γ are without the shift of the longitudinal modes.", "The sums over the modes are given whether or not the crystal survives to each temperature, and leave out anharmonicity, thermal expansion and the spins' part.", "An instability between the calculated wavevectors could be missed, as could a weak one to a uniform strain.", "The Debye temperature is that of a Debye spectrum with the same mean frequency, and can lie far from the usual one, which rests on the sound waves.", "The dispersion's lines are in the reciprocal axes of the conventional cell, and run from Γ up to the wave that doubles the primitive cell. A point with * is interpolated, which is least sure for the lowest branches, and can make a real mode imaginary. At ζ = 0 the longitudinal modes have their shift for that direction.", "The remaining notes are on the crystal's structure and ground state.", "In our tests on oxides of divalent Mn or Ni, the gap in r²SCAN with a U was mostly too narrow, by up to 1.8 eV.", "r²SCAN+U can choose the wrong magnetic order, or give one to a crystal that really has none."], "structure": {"cell": {"a": 8.143, "c": 5.157}, "sites": [["Sr", "4e", 0.1665, 0.6665, 0.4938], ["Mn", "2a", 0, 0, 0], ["Si", "4e", 0.3633, 0.8633, 0.0616], ["O", "2c", 0, 0.5, 0.8336], ["O", "4e", 0.3601, 0.8601, 0.7511], ["O", "8f", 0.0784, 0.196, 0.7915]], "relaxed_in": "r²SCAN+U (U = 1.7 eV on Mn)", "starting_structure": "a measured one from the Crystallography Open Database"}, "values": {"has_imaginary_modes": false, "highest_frequency_cm-1": 1064, "optical_frequencies_at_gamma_cm-1": [72, 77, 77, 92, 102, 109, 109, 119, 130, 130, 134, 134, 143, 145, 151, 164, 164, 168, 170, 183, 183, 191, 198, 198, 225, 226, 241, 243, 256, 268, 268, 304, 304, 304, 326, 326, 351, 413, 432, 432, 439, 445, 457, 461, 463, 471, 471, 526, 526, 562, 562, 582, 585, 646, 660, 831, 831, 897, 899, 899, 904, 904, 972, 972, 975, 995, 996, 1013, 1013], "highest_longitudinal_frequency_at_gamma_cm-1": 1061, "frequencies_at_zone_boundary_cm-1": {"X": [54, 54, 63, 63, 85, 85, 96, 96, 101, 101, 122, 122, 133, 133, 135, 135, 153, 153, 160, 160, 162, 162, 192, 192, 215, 215, 222, 222, 237, 237, 244, 244, 258, 258, 305, 305, 318, 318, 333, 333, 422, 422, 446, 446, 455, 455, 462, 462, 498, 498, 520, 520, 558, 558, 587, 587, 654, 654, 837, 837, 896, 896, 902, 902, 950, 950, 989, 989, 995, 995, 1022, 1022], "Z": [65, 74, 78, 78, 93, 93, 96, 96, 102, 105, 105, 113, 115, 120, 120, 121, 125, 145, 145, 151, 162, 165, 166, 166, 194, 194, 211, 227, 230, 234, 240, 260, 269, 269, 312, 312, 324, 333, 340, 340, 424, 434, 440, 440, 443, 458, 470, 473, 473, 475, 514, 514, 551, 551, 590, 596, 652, 653, 831, 831, 899, 901, 903, 903, 909, 954, 989, 989, 1009, 1009, 1011, 1064], "M": [66, 66, 75, 75, 83, 83, 88, 88, 97, 97, 125, 125, 128, 128, 130, 130, 145, 145, 158, 158, 188, 188, 198, 198, 204, 204, 217, 217, 233, 233, 249, 249, 255, 255, 303, 303, 308, 308, 353, 353, 427, 427, 439, 439, 463, 463, 466, 466, 473, 473, 524, 524, 558, 558, 590, 590, 656, 656, 840, 840, 897, 897, 900, 900, 945, 945, 992, 992, 993, 993, 1023, 1023], "R": [72, 72, 78, 78, 87, 87, 99, 99, 102, 102, 111, 111, 118, 118, 126, 126, 135, 135, 154, 154, 162, 162, 183, 183, 192, 192, 222, 222, 229, 229, 242, 242, 258, 258, 310, 310, 326, 326, 341, 341, 432, 432, 449, 449, 458, 458, 463, 463, 477, 477, 509, 509, 553, 553, 589, 589, 652, 652, 836, 836, 895, 895, 907, 907, 933, 933, 994, 994, 1007, 1007, 1035, 1035], "A": [73, 73, 78, 78, 87, 87, 92, 92, 104, 104, 108, 108, 112, 112, 140, 140, 143, 143, 145, 145, 169, 169, 186, 186, 188, 188, 223, 223, 228, 228, 246, 246, 256, 256, 304, 304, 330, 330, 334, 334, 434, 434, 446, 446, 462, 462, 463, 463, 479, 479, 504, 504, 556, 556, 586, 586, 654, 654, 841, 841, 895, 895, 900, 900, 939, 939, 998, 998, 1013, 1013, 1025, 1025]}, "dispersion_cm-1": {"(ζ, 0, 0)": {"ζ = 0": [0, 0, 0, 72, 77, 79, 92, 102, 109, 112, 119, 130, 134, 134, 143, 145, 150, 151, 164, 168, 168, 170, 183, 184, 191, 198, 222, 225, 226, 241, 243, 256, 268, 278, 304, 304, 305, 326, 331, 351, 413, 432, 439, 445, 454, 457, 461, 463, 471, 506, 525, 526, 562, 563, 582, 585, 646, 660, 831, 842, 897, 899, 899, 904, 941, 972, 975, 986, 995, 996, 1013, 1028], "ζ = 1/4*": [32, 35, 58, 71, 76, 78, 92, 96, 106, 113, 122, 125, 128, 129, 142, 147, 149, 151, 158, 163, 165, 175, 182, 194, 202, 203, 221, 224, 232, 241, 245, 250, 257, 276, 303, 304, 313, 323, 326, 346, 415, 427, 445, 446, 455, 456, 460, 462, 481, 507, 521, 524, 560, 561, 583, 587, 648, 658, 833, 841, 896, 898, 900, 904, 944, 960, 984, 987, 995, 996, 1016, 1027], "ζ = 1/2": [54, 54, 63, 63, 85, 85, 96, 96, 101, 101, 122, 122, 133, 133, 135, 135, 153, 153, 160, 160, 162, 162, 192, 192, 215, 215, 222, 222, 237, 237, 244, 244, 258, 258, 305, 305, 318, 318, 333, 333, 422, 422, 446, 446, 455, 455, 462, 462, 498, 498, 520, 520, 558, 558, 587, 587, 654, 654, 837, 837, 896, 896, 902, 902, 950, 950, 989, 989, 995, 995, 1022, 1022]}, "(ζ, ζ, 0)": {"ζ = 0": [0, 0, 0, 72, 77, 79, 92, 102, 109, 112, 119, 130, 134, 134, 143, 145, 150, 151, 164, 168, 168, 170, 183, 184, 191, 198, 222, 225, 226, 241, 243, 256, 268, 278, 304, 304, 305, 326, 331, 351, 413, 432, 439, 445, 454, 457, 461, 463, 471, 506, 525, 526, 562, 563, 582, 585, 646, 660, 831, 842, 897, 899, 899, 904, 941, 972, 975, 986, 995, 996, 1013, 1028], "ζ = 1/4*": [39, 45, 71, 77, 82, 86, 88, 91, 104, 108, 120, 121, 125, 135, 136, 139, 143, 149, 158, 164, 164, 179, 194, 195, 201, 209, 219, 223, 235, 237, 241, 248, 262, 264, 304, 304, 315, 317, 329, 352, 418, 428, 446, 449, 454, 455, 459, 462, 476, 501, 520, 525, 559, 560, 586, 589, 651, 659, 835, 842, 896, 898, 899, 902, 944, 955, 988, 988, 995, 995, 1017, 1026], "ζ = 1/2": [66, 66, 75, 75, 83, 83, 88, 88, 97, 97, 125, 125, 128, 128, 130, 130, 145, 145, 158, 158, 188, 188, 198, 198, 204, 204, 217, 217, 233, 233, 249, 249, 255, 255, 303, 303, 308, 308, 353, 353, 427, 427, 439, 439, 463, 463, 466, 466, 473, 473, 524, 524, 558, 558, 590, 590, 656, 656, 840, 840, 897, 897, 900, 900, 945, 945, 992, 992, 993, 993, 1023, 1023]}, "(0, 0, ζ)": {"ζ = 0": [0, 0, 0, 72, 77, 77, 92, 102, 109, 109, 119, 130, 130, 134, 134, 145, 151, 155, 164, 164, 168, 171, 183, 183, 191, 198, 198, 226, 241, 243, 256, 268, 268, 284, 304, 304, 304, 326, 326, 352, 413, 432, 432, 439, 445, 461, 461, 463, 471, 471, 525, 525, 562, 562, 585, 607, 646, 662, 831, 831, 899, 899, 899, 904, 904, 972, 972, 975, 996, 1013, 1013, 1061], "ζ = 1/4*": [46, 46, 74, 78, 86, 86, 89, 105, 107, 107, 117, 121, 121, 132, 132, 135, 136, 153, 153, 153, 154, 164, 167, 167, 198, 198, 211, 213, 237, 240, 258, 267, 268, 268, 308, 308, 312, 333, 333, 345, 418, 436, 436, 436, 444, 459, 467, 468, 471, 471, 520, 520, 557, 557, 587, 603, 648, 660, 831, 831, 898, 900, 903, 904, 904, 965, 980, 980, 1004, 1012, 1012, 1064], "ζ = 1/2": [65, 74, 78, 78, 93, 93, 96, 96, 102, 105, 105, 113, 115, 120, 120, 121, 125, 145, 145, 151, 162, 165, 166, 166, 194, 194, 211, 227, 230, 234, 240, 260, 269, 269, 312, 312, 324, 333, 340, 340, 424, 434, 440, 440, 443, 458, 470, 473, 473, 475, 514, 514, 551, 551, 590, 596, 652, 653, 831, 831, 899, 901, 903, 903, 909, 954, 989, 989, 1009, 1009, 1011, 1064]}}, "density_of_states": {"bin_width_cm-1": 100, "percent_of_modes": [11, 24, 12, 8, 14, 8, 3, 0, 6, 9, 5]}, "mean_frequency_cm-1": 410, "mean_frequency_by_element_cm-1": {"Sr": 127, "Mn": 210, "Si": 588, "O": 468}, "debye_temperature_of_the_mean_frequency_K": 786, "widest_gap_cm-1": 169, "branch_groups": [{"branches": 34, "range_cm-1": [0, 284], "kinetic_energy_percent": {"O": 42, "Sr": 35, "Mn": 15}}, {"branches": 6, "range_cm-1": [303, 353], "kinetic_energy_percent": {"O": 81, "Si": 12}}, {"branches": 12, "range_cm-1": [413, 526], "kinetic_energy_percent": {"O": 78, "Si": 16}}, {"branches": 2, "range_cm-1": [551, 563], "kinetic_energy_percent": {"O": 82, "Si": 13}}, {"branches": 2, "range_cm-1": [582, 607], "kinetic_energy_percent": {"O": 79, "Si": 18}}, {"branches": 2, "range_cm-1": [646, 662], "kinetic_energy_percent": {"Si": 53, "O": 47}}, {"branches": 2, "range_cm-1": [831, 842], "kinetic_energy_percent": {"O": 87, "Si": 13}}, {"branches": 12, "range_cm-1": [895, 1064], "kinetic_energy_percent": {"O": 64, "Si": 36}}], "zero_point_energy_meV_per_atom": 76.2, "vibrational_free_energy_meV_per_atom": {"50 K": 76, "100 K": 74, "200 K": 64, "298 K": 46, "600 K": -42, "1000 K": -212}, "vibrational_entropy_J_per_K_mol_atoms": {"50 K": 1.7, "100 K": 6.0, "200 K": 13.9, "298 K": 20.4, "600 K": 34.6, "1000 K": 46.5}, "isochoric_heat_capacity_J_per_K_mol_atoms": {"50 K": 3.8, "100 K": 8.7, "200 K": 14.5, "298 K": 17.8, "600 K": 22.3, "1000 K": 23.9}, "isochoric_specific_heat_at_298_K_J_per_g_K": 0.538, "mean_on_site_force_constant_N_per_m": {"Sr": 103, "Mn": 196, "Si": 750, "O": 287}, "rms_displacement_along_one_axis_at_298_K_Å": {"Sr": 0.094, "Mn": 0.088, "Si": 0.077, "O": 0.104}, "rms_displacement_along_one_axis_at_0_K_Å": {"Sr": 0.043, "Mn": 0.045, "Si": 0.043, "O": 0.061}, "rms_displacement_by_axis_at_298_K_Å": {"Sr": {"c": 0.09, "perpendicular to c": 0.096}, "Mn": {"c": 0.1, "perpendicular to c": 0.082}, "Si": {"c": 0.072, "perpendicular to c": 0.079}, "O": {"c": 0.092, "perpendicular to c": 0.109}}}, "ground_state": {"method": "r²SCAN+U", "program": "dft", "energy_above_hull_meV_per_atom": 0, "magnetic_order": "antiferromagnetic"}, "notes_on_the_results": {"notes": ["The zone's boundary is listed only where a wave doubles the cell. The softest mode there has 43% of its kinetic energy on Sr, 33% on O, 12% on Mn and 12% on Si. O moves furthest.", "The forces are those of its calculated antiferromagnetic order at 0 K."]}, "run_times": {"this_property": ["r²SCAN+U single point, 74 runs (spin-polarised): from 23 s (24 atoms, 64 k-points) to 1.9 min (48 atoms, 32 k-points) on 16 vCPUs (AMD EPYC), summing to 78 min.", "r²SCAN+U single point, 58 runs (spin-polarised): from 40 s to 2.7 min (both of those: 48 atoms, 32 k-points) on 16 vCPUs, summing to 98 min.", "PBEsol+U single point, 2 runs (24 atoms, spin-polarised): 12 s (24 k-points) and 31 s (128 k-points) on 4 vCPUs (AMD EPYC 9R45).", "PBEsol+U relaxation (24 atoms, 24 k-points, spin-polarised, 6 steps): 34 s on 4 vCPUs (Intel Xeon 6975P-C).", "PBEsol+U single point with band energies (24 atoms, 128 k-points, bands at 42 k-points, spin-polarised): 98 s on 4 vCPUs (Intel Xeon 6975P-C).", "PBEsol+U single point with band energies (24 atoms, 128 k-points, bands at 6 k-points, spin-polarised): 14 s on 16 vCPUs (AMD EPYC).", "PBEsol+U DFPT permittivity and Born charges with their ground state (24 atoms, 24 k-points, 96-point k-mesh for the field's response in a reduced basis, spin-polarised): 2.2 min on 16 vCPUs (Intel Xeon).", "phonopy, phonon spectrum and thermal properties from given force constants (24 atoms): 7 s on 4 vCPUs (Intel Xeon).", "phonopy, phonon density of states from given force constants (24 atoms): 3 s on 4 vCPUs (Intel Xeon).", "phonopy, phonon dispersion from given force constants (24 atoms): 2 s on 4 vCPUs (Intel Xeon).", "Together these used 48 vCPU-hours."]}}